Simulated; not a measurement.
{"formula": "Ca2LaAgS4", "space_group": "P2/m", "property": "band gap", "method": {"name": "HSE06, without phonons or spin–orbit coupling, but for the values that name the coupling", "program": "dft", "known_error": "In our tests on 80 compounds of Cu or Ag, HSE06 missed the measured gap by 0.35 eV on average, and was usually too narrow."}, "notes": ["HSE06's band edges were sought on its k-mesh, at points where the ground state's bands lie at or near their edges, and where its own levels pointed to a narrower gap. So a place that symmetry doesn't fix is usually taken from those bands, and is only rough.", "Coordinates of k are in the reciprocal axes of the conventional cell."], "values": {"band_gap_eV": 2.14, "gap_type": "indirect", "valence_top_at": "zone-boundary point k = (0.5, 0, 0)", "conduction_bottom_at": "Γ", "least_direct_gap_eV": 2.47, "least_direct_gap_at": "near k = (0.09, 0.03, −0.18)", "band_gap_with_spin_orbit_eV": 2.13}, "structure": {"cell": {"a": 6.871, "b": 4.11, "c": 7.081, "beta": 109.26}, "sites": [["Ag", "1a", 0, 0, 0], ["Ca", "1f", 0, 0.5, 0.5], ["Ca", "1g", 0.5, 0, 0.5], ["La", "1e", 0.5, 0.5, 0], ["S", "2m", 0.2494, 0, 0.7441], ["S", "2n", 0.253, 0.5, 0.2553]], "relaxed_in": "r²SCAN", "starting_structure": "a calculated one from the Alexandria database"}, "ground_state": {"method": "r²SCAN", "program": "dft", "energy_above_hull_meV_per_atom": 80, "band_gap_eV": 1.56, "magnetic_order": "none"}, "notes_on_the_results": {"notes": ["The gap with spin–orbit coupling is HSE06's, less the 0.01 eV that the coupling takes from the gap in r²SCAN on this structure."]}, "run_times": {"this_property": ["HSE06 single point with band energies (8 atoms, 54 k-points, bands at 9 k-points): 19 s on 16 vCPUs (Intel Xeon).", "r²SCAN+SOC single point with band energies (8 atoms, 54 k-points, with a search for the band edges over many further k-points): 15 s on 16 vCPUs (Intel Xeon).", "Together these used 9.1 vCPU-minutes.", "Of these, the runs added for a study of the band edges with spin–orbit coupling (methods run: r²SCAN+SOC) used 4.0 vCPU-minutes.", "A calculation may also rest on runs that weren't added for it."]}}